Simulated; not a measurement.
{"formula": "Sr3La2PuTe6", "space_group": "C2/m", "property": "magnetic ground state among collinear orders", "method": {"name": "r²SCAN+rVV10", "program": "dft", "known_error": "On compounds of Ce, Yb and the actinides in our tests, it told rightly whether a magnet has a net moment or is an antiferromagnet in 29 of 41, and gave moments to 30 of 43 that have no magnetic order."}, "notes": ["The moments are spins alone, and a site's is that within a sphere whose radius is about 0.4 of its atom's shortest bond.", "The values with spin–orbit coupling rest on a further run, with no atom moved and the spins started along c. All the others leave it out. A small change in an actinide's spin doesn't show that the coupling matters little.", "A partly filled 5f shell has several states in r²SCAN, and a calculation can end in one that is up to 0.1 eV per atom above the lowest, with another gap and another ranking of the magnetic orders. In our tests, r²SCAN's volumes for metals with moments on plutonium ran from 6% too small to 10% too large.", "The moments on plutonium are the spins alone, without the orbital moment, which opposes the spin and is usually as large or larger. The real moments on plutonium, and their order, may be quite different, and in many such metals they vanish. With five 5f electrons plutonium's real moment is about 1 μB at most, and with six it is zero, so a larger spin here doesn't mean a larger real moment.", "DFT can miss strong correlation in the 5f bands of plutonium, so the real states at the Fermi level may be quite different.", "r²SCAN+rVV10 can give a metal moments that are too large, or that the real one lacks, and can choose the wrong order."], "caution": "Some of these results are doubtful; see the notes after them.", "values": {"magnetic_order": "antiferromagnetic", "kind_of_order_is_decided_in_this_method": true, "net_moment_μB_per_formula_unit": 0.0, "site_moments_μB": {"La": [0.04, -0.04], "Pu": [5.45, -5.45]}, "with_spin_orbit": {"sizes_of_spin_moments_μB": {"Pu": 5.23}}, "without_it_on_the_same_k_points": {"sizes_of_spin_moments_μB": {"Pu": 5.45}}, "list_of_orders": [{"order": "the ground state's order (spins opposed in none of the Pu–Pu pairs at 4.59 Å, all at 9.30 Å and all at 10.36 Å)", "energy_meV_per_magnetic_atom": -56}, {"order": "spins opposed in none of the Pu–Pu pairs at 4.59 Å, none at 9.30 Å and all at 10.36 Å", "energy_meV_per_magnetic_atom": -48}, {"order": "spins opposed in none of the Pu–Pu pairs at 4.59 Å, all at 9.30 Å and none at 10.36 Å", "energy_meV_per_magnetic_atom": -7.8}, {"order": "parallel spins", "energy_meV_per_magnetic_atom": 0}, {"order": "spins opposed in all of the Pu–Pu pairs at 4.59 Å, none at 9.30 Å and half at 10.36 Å", "energy_meV_per_magnetic_atom": 3.7}]}, "structure": {"cell": {"a": 20.202, "b": 4.59, "c": 9.295, "beta": 104.11}, "sites": [["Sr", "2a", 0, 0, 0], ["Sr", "4i", 0.3331, 0, 0.6651], ["La", "4i", 0.3332, 0, 0.1647], ["Pu", "2c", 0, 0, 0.5], ["Te", "4i", 0.1644, 0, 0.5859], ["Te", "4i", 0.1673, 0, 0.0831], ["Te", "4i", 0.499, 0, 0.2559]], "relaxed_in": "r²SCAN+rVV10", "starting_structure": "a calculated one from the Alexandria database"}, "ground_state": {"method": "r²SCAN+rVV10", "program": "dft", "energy_above_hull_meV_per_atom": 38}, "notes_on_the_results": {"notes": ["By their coarse meshes of k-points, the list's energies can be several meV off.", "Spins are parallel out to 9.18 Å, and opposed in all of the Pu–Pu pairs at 9.30 Å and in all at 10.36 Å.", "This is the lowest state found from six collinear starts. The list's distances and energies, per Pu, are from rougher runs with fewer k-points, on the structure relaxed from parallel spins. With the full k-points, and relaxed only where that promised a gain, this state lies 6.6 meV per Pu below parallel spins. Relaxing this order promised next to no gain, so its structure is the one to which the parallel start relaxed. The list leaves out further states, from +17.9 up.", "The list's differences are far larger than the final runs', so its states probably have other fillings of the orbitals, and those differences aren't couplings of the spins."]}}